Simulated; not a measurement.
{"formula": "BaCoRhAs2", "space_group": "I-4m2", "property": "magnetic moments under pressure", "method": {"name": "r²SCAN, from cells of slightly less and more volume with the shape and atoms relaxed, at 0 K", "program": "dft", "known_error": "In our tests of r²SCAN on three strongly magnetic metals, the net moment's fall with pressure was within 12% of the measured one in two of them, but three times too small in YFe₂, and in 29 crystals whose d ln m/d ln V was 1 or more, another meta-GGA found no magnetic order in half, and typically differed by a factor of two in the rest."}, "notes": ["The remaining notes are on the crystal's structure and ground state.", "r²SCAN puts the magnetic metals Cr, Fe and Co too low in energy beside many of their compounds, so one that has been made can seem unstable, most of all where that element is among its competing phases.", "r²SCAN can give a metal moments that are too large, or that the real one lacks, and can choose the wrong order."], "values": {"log_moment_slope_with_log_volume": 1.22, "hydrostatic_bulk_modulus_GPa": 71.7}, "structure": {"cell": {"a": 4.092, "c": 12.52}, "sites": [["Ba", "2a", 0, 0, 0], ["Co", "2c", 0, 0.5, 0.25], ["Rh", "2d", 0, 0.5, 0.75], ["As", "4e", 0, 0, 0.3497]], "relaxed_in": "r²SCAN", "starting_structure": "a calculated one from the Alexandria database"}, "ground_state": {"method": "r²SCAN", "program": "dft", "energy_above_hull_meV_per_atom": 4, "magnetic_order": "antiferromagnetic"}, "notes_on_the_results": {"notes": ["With 2% less and more volume (steps of 0.02 in ln V), and the shape and atoms relaxed, in the same magnetic order, the pressure changes by +1.50 and −1.37 GPa, which is a bulk modulus of 71.7 GPa. Each 1% of volume changes a by 0.30% and c by 0.41%.", "The integral of the spin density's size, which is 0.37 μB per atom, changes by −2.49% when squeezed and by +2.40% when stretched, so d ln m/d ln V is 1.22."]}, "run_times": {"this_property": ["r²SCAN relaxation in a fixed cell, 8 runs (10 atoms, 432 k-points, spin-polarised): from 17 s (1 step) to 95 s (3 steps) on 16 vCPUs, summing to 4.7 min."]}}